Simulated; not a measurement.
{"formula": "Cs6Au2Br3Cl", "space_group": "C2/m", "property": "Bader charges", "method": {"name": "r²SCAN+rVV10, with Bader's analysis of the density", "program": "our DFT code", "known_error": "In our tests on over 100 crystals, our DFT code's and VASP's mean charges of an element differed by 0.01 e in the median, and by about 0.3 e at most, in perchlorates, where our DFT code's match a calculation with all the electrons."}, "notes": ["A Bader charge is not an oxidation state: in a salt it's usually smaller, and in an alloy it also counts how the atoms share the space.", "Our own script averages the atoms' charges, and gives any maximum of the density on a bond between two like atoms of a non-metal or metalloid to those atoms.", "The values leave out spin–orbit coupling.", "The remaining notes are on the crystal's structure and ground state.", "In our tests on compounds of Rh, Ir, Pd, Pt or Au with oxygen or a halogen, the gap in r²SCAN+rVV10 was typically 30 to 50% narrower than HSE06's, which may itself be too wide."], "values": {"mean_charges_e": {"Cs": 0.82, "Au": -0.78, "Br": -0.83, "Cl": -0.86}, "mean_basin_volumes_Å3": {"Cs": 40.5, "Au": 50.5, "Br": 48.2, "Cl": 41.0}}, "structure": {"cell": {"a": 22.041, "b": 5.038, "c": 10.136, "beta": 103.49}, "sites": [["Cs", "4i", 0.1632, 0, 0.5842], ["Cs", "4i", 0.1668, 0, 0.0851], ["Cs", "4i", 0.4999, 0, 0.7411], ["Au", "4i", 0.3335, 0, 0.1648], ["Br", "2a", 0, 0, 0], ["Br", "4i", 0.332, 0, 0.6636], ["Cl", "2c", 0, 0, 0.5]], "relaxed_in": "r²SCAN+rVV10", "starting_structure": "a calculated one from the Alexandria database"}, "ground_state": {"method": "r²SCAN+rVV10", "program": "our DFT code", "energy_above_hull_meV_per_atom": 67, "magnetic_order": "none"}, "notes_on_the_results": {"notes": ["The basins leave out 3% of the cell, where the density is under 0.001 electrons per bohr³."]}, "run_times": {"this_property": ["Our DFT code, r²SCAN+rVV10 single point with Bader charges (12 atoms, 80 k-points): 19 s on 16 vCPUs (Intel Xeon)."]}}